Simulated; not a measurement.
{"material": "amorphous SiO₂/largely crystalline HfO₂ with an oxide layer of 75% Pr and 25% Sc", "family": "dipole layers between amorphous silica and largely crystalline hafnia", "design": {"dopant": "Pr", "codopant": "Sc", "share": 25}, "added_cations_1e14_per_cm2": {"Pr": 5.44, "Sc": 1.81}, "method": "Learned potentials made this structure. NEP89 quenched the two films, and PET-MAD relaxed them, and then, with every mass set to 25 u, melted the middle of the stack at 5000 K, held it at 3200 K for 4.5 ps, cooled it to 1400 K in 9 ps and then to 100 K, and relaxed it. r²SCAN in our DFT code at 500 eV (PAW, Γ point, dipole correction) then relaxed it for up to 12 steps, towards 0.12 eV/Å. Atoms tagged 0 stayed where the potentials put them, and those tagged 2 moved as one body. The undoped stacks' and crystalline oxides' values were calculated beforehand in our DFT code, with the same PAW files. A threshold shift is the vacuum step of a blank, which is the same stack with a layer of HfO₂, less this stack's. The learned potential is poor for open 4f shells, so it melted La in place of Pr, and only the DFT relaxation tells the two apart. There Pr is trivalent, with its 4f electrons held in the core, so their levels are left out of the gap.", "check_against_measurements": "This method missed its check: for six elements, differences between mean shifts were 0.32 V off, where 0.25 was allowed and predicting no change gives 0.44. That supports a large change's direction, and not its size. The other quantities are unchecked. No measured shift was compared for Pr. Measured with Sc alone, in other stacks: −0.05 V for a whole film of its oxide, with fixed charge taken out (Adachi et al., ECS Transactions 11(4), 157, 2007).", "limits": "There is no silicon channel, gate metal or fixed charge, and the layer was put at the interface by hand. The potentials have no explicit long-range electrostatics. PET-MAD's energies favour large dipoles more than r²SCAN's do, so it probably exaggerates differences between layers. The slab's free faces can set its gap. The melt's height is fixed by an assumed volume for each oxide, which the added thickness mostly repeats.", "note": "This is one small glass. Its step scatters from glass to glass by 0.6 to 1.2 V, depending on the layer, so only the mean of many is a prediction. A state's shares are as our DFT code divides it among the atoms, and another division would give other shares.", "caution": "Some of these results are doubtful; see the notes after them.", "zero_of_the_shifts": "The blank only adds HfO₂ to HfO₂, which should shift nothing, yet its vacuum step lies 0.26 ± 0.05 V from that of the stack with no layer, for an unknown cause. So the zero of these shifts is unsure by about that much, and those from the blank were mostly more negative than the measured ones.", "threshold_shift_of_all_cells_V": {"mean": -0.651, "standard_error": 0.072, "cells": 128, "mean_from_the_stack_with_no_layer": -0.387}, "r2SCAN": {"vacuum_step_hafnia_less_silica_eV": -1.948, "slab_gap_eV": 4.196, "highest_filled_state_shares": {"Si": 0.0, "O": 0.95, "Hf": 0.02, "Pr": 0.01, "Sc": 0.01}, "lowest_empty_state_shares": {"Si": 0.01, "O": 0.44, "Hf": 0.36, "Pr": 0.16, "Sc": 0.03}, "threshold_shift_V": -0.454, "largest_force_left_eV_per_angstrom": 0.103, "dopants": {"Pr": {"effective_coordination_number": 5.21, "oxygen_bond_angstrom": 2.376, "share_of_its_oxygens_on_Si": 0.35, "share_of_its_oxygens_on_Hf": 0.62}, "Sc": {"effective_coordination_number": 3.73, "oxygen_bond_angstrom": 2.001, "share_of_its_oxygens_on_Si": 0.25, "share_of_its_oxygens_on_Hf": 0.62}}, "Si_O_Si_bridges": 43, "oxygens_on_one_Si": 10, "O_O_bonds": 0}, "structure_from_the_learned_potentials": {"cell_angstrom": [10.5, 10.5, 29.0], "elements": "Si O O O O O Si Si Si O O Si O O O O Si O Si O O Si Si O O O Si O O Si O O Si Si O Si O Si O O Si Si Si O O O O O Si O O O O O O O O O Si O O O Si O Si O Si O O O Si O Hf Hf Hf O O O O O O O O O O O O Hf Hf Hf O O Hf Hf Hf O Hf Hf O Hf Hf O O O O O Hf O O O Hf Hf O Hf O O O Hf O Hf O O O O O O O O Hf O O O O O O Hf Hf Hf O Hf O O O O O O Pr O Pr O O Pr Pr Pr Pr O O O O O Sc O O Sc", "tags": "11100010111010010101100000010100011110001100100101010010101101101001010122221122211221111112112221212121112211112111221221111222221221212221112211111111111111111111", "positions_angstrom": [[10.232, 3.621, 12.625], [9.302, 5.02, 9.574], [4.258, 0.08, 9.435], [1.648, 9.165, 5.452], [3.771, 7.743, 5.074], [7.476, 1.032, 5.715], [3.63, 0.614, 10.834], [8.667, 5.42, 8.129], [7.052, 4.008, 12.298], [2.064, 0.862, 10.943], [6.474, 3.749, 10.771], [5.131, 8.196, 5.862], [0.207, 10.108, 12.526], [7.151, 5.95, 8.009], [3.136, 3.356, 7.018], [5.994, 3.227, 13.218], [9.757, 3.975, 6.106], [8.599, 3.571, 12.538], [4.71, 3.02, 6.99], [4.369, 2.061, 11.041], [1.557, 4.283, 9.224], [0.182, 9.459, 6.068], [2.316, 7.725, 5.771], [6.136, 0.165, 7.738], [9.752, 8.157, 5.731], [8.655, 4.036, 7.295], [6.038, 0.501, 6.178], [2.603, 7.513, 12.179], [9.465, 2.635, 5.301], [0.399, 5.16, 9.994], [4.958, 1.707, 6.052], [1.26, 6.576, 5.352], [10.224, 6.617, 5.916], [3.814, 8.117, 11.348], [3.843, 9.778, 11.776], [5.63, 2.542, 10.077], [6.286, 9.556, 16.222], [5.891, 5.716, 7.02], [1.317, 1.88, 8.319], [0.708, 3.971, 6.823], [5.891, 10.465, 9.268], [4.986, 2.788, 14.418], [0.189, 0.71, 8.478], [9.818, 6.382, 7.488], [6.631, 9.948, 12.524], [0.458, 9.828, 7.644], [9.933, 0.17, 5.353], [6.586, 1.236, 10.016], [9.016, 1.282, 6.069], [9.69, 4.618, 19.942], [6.062, 6.858, 5.846], [10.306, 0.38, 10.022], [9.345, 1.273, 7.69], [4.539, 5.926, 7.911], [3.651, 7.746, 9.753], [2.402, 7.455, 7.381], [7.978, 7.811, 11.694], [9.585, 5.311, 5.178], [0.535, 0.766, 11.442], [0.774, 6.698, 9.91], [4.741, 8.423, 7.432], [5.837, 1.735, 15.306], [7.972, 6.86, 13.056], [5.104, 2.772, 8.534], [6.628, 8.731, 11.5], [5.697, 9.625, 5.355], [1.774, 3.389, 7.888], [0.37, 4.712, 11.577], [5.662, 4.224, 6.42], [3.675, 1.848, 14.046], [3.788, 7.325, 8.188], [6.518, 9.137, 9.926], [4.377, 4.524, 23.486], [7.877, 9.776, 23.504], [6.127, 1.859, 22.389], [7.877, 0.744, 22.111], [2.61, 7.271, 20.266], [6.04, 7.692, 20.098], [6.129, 8.482, 23.873], [4.378, 3.271, 21.901], [7.881, 8.526, 21.918], [7.055, 5.571, 12.718], [4.056, 8.041, 15.142], [6.125, 5.671, 23.918], [6.124, 0.425, 23.925], [7.532, 10.332, 18.788], [6.115, 2.235, 20.185], [2.544, 6.044, 18.473], [4.189, 8.743, 19.799], [6.243, 6.184, 18.606], [9.082, 9.536, 16.07], [4.377, 0.743, 22.104], [9.589, 6.076, 18.453], [0.826, 3.414, 19.729], [4.376, 9.778, 23.501], [0.877, 0.745, 22.104], [0.877, 4.525, 23.491], [7.906, 3.436, 19.746], [4.379, 8.523, 21.917], [8.077, 8.874, 19.841], [7.876, 4.523, 23.489], [0.797, 4.934, 18.014], [2.627, 0.428, 23.922], [8.022, 2.448, 18.001], [9.893, 9.81, 19.581], [9.658, 2.126, 20.206], [2.629, 7.114, 22.398], [9.624, 3.232, 23.864], [6.201, 6.577, 16.609], [6.11, 4.75, 20.056], [4.459, 3.574, 19.785], [7.641, 8.113, 16.221], [9.63, 8.484, 23.874], [0.861, 8.545, 19.854], [9.259, 6.511, 16.442], [4.363, 4.134, 15.113], [7.878, 5.999, 22.106], [9.626, 1.862, 22.393], [4.436, 5.237, 18.145], [9.628, 7.115, 22.399], [2.629, 5.672, 23.919], [7.934, 7.619, 18.301], [2.35, 9.842, 19.752], [9.656, 7.299, 20.222], [2.656, 2.091, 20.309], [2.628, 3.232, 23.856], [0.872, 3.272, 21.907], [9.628, 0.427, 23.926], [2.627, 1.861, 22.387], [7.876, 3.272, 21.904], [2.589, 4.566, 19.873], [9.627, 5.672, 23.919], [0.879, 5.996, 22.105], [1.006, 7.597, 18.086], [0.877, 8.522, 21.917], [2.873, 0.966, 18.62], [0.877, 9.779, 23.5], [6.128, 7.114, 22.397], [6.126, 3.23, 23.858], [2.646, 8.499, 16.384], [7.862, 5.045, 18.344], [1.174, 2.104, 18.101], [4.378, 5.997, 22.1], [2.627, 8.484, 23.871], [9.559, 6.627, 13.31], [0.294, 1.109, 15.481], [5.201, 10.034, 14.248], [0.157, 2.159, 12.097], [1.993, 2.451, 15.528], [1.116, 8.45, 15.051], [3.808, 7.829, 18.057], [9.589, 0.845, 17.802], [0.411, 7.811, 11.706], [0.441, 6.073, 15.178], [6.107, 1.14, 17.559], [0.399, 3.88, 14.087], [2.557, 6.238, 16.358], [4.662, 10.438, 19.009], [2.758, 10.499, 16.752], [4.117, 2.471, 18.083], [4.502, 6.023, 15.809], [5.334, 7.74, 11.811], [7.336, 7.685, 14.276], [10.359, 9.95, 14.643]]}, "structure_after_r2SCAN": {"cell_angstrom": [10.5, 10.5, 29.0], "elements": "Si O O O O O Si Si Si O O Si O O O O Si O Si O O Si Si O O O Si O O Si O O Si Si O Si O Si O O Si Si Si O O O O O Si O O O O O O O O O Si O O O Si O Si O Si O O O Si O Hf Hf Hf O O O O O O O O O O O O Hf Hf Hf O O Hf Hf Hf O Hf Hf O Hf Hf O O O O O Hf O O O Hf Hf O Hf O O O Hf O Hf O O O O O O O O Hf O O O O O O Hf Hf Hf O Hf O O O O O O Pr O Pr O O Pr Pr Pr Pr O O O O O Sc O O Sc", "tags": "11100010111010010101100000010100011110001100100101010010101101101001010122221122211221111112112221212121112211112111221221111222221221212221112211111111111111111111", "positions_angstrom": [[10.259, 3.437, 12.594], [9.303, 5.001, 9.568], [4.376, -0.104, 9.493], [1.648, 9.165, 5.452], [3.771, 7.743, 5.074], [7.476, 1.032, 5.715], [3.68, 0.458, 10.84], [8.667, 5.42, 8.129], [7.103, 3.873, 12.236], [2.095, 0.6, 10.879], [6.467, 3.687, 10.734], [5.131, 8.196, 5.862], [0.213, 9.891, 12.423], [7.151, 5.95, 8.009], [3.136, 3.356, 7.018], [6.024, 3.126, 13.164], [9.757, 3.975, 6.106], [8.63, 3.343, 12.464], [4.71, 3.02, 6.99], [4.365, 1.938, 11.006], [1.562, 4.304, 9.207], [0.182, 9.459, 6.068], [2.316, 7.725, 5.771], [6.136, 0.165, 7.738], [9.752, 8.157, 5.731], [8.655, 4.036, 7.295], [6.038, 0.501, 6.178], [2.954, 7.211, 12.252], [9.465, 2.635, 5.301], [0.388, 5.126, 10.018], [4.958, 1.707, 6.052], [1.26, 6.576, 5.352], [10.224, 6.617, 5.916], [3.999, 7.98, 11.342], [3.903, 9.634, 11.828], [5.625, 2.478, 10.056], [6.186, 9.445, 16.103], [5.891, 5.716, 7.02], [1.317, 1.88, 8.319], [0.708, 3.971, 6.823], [6.002, 10.402, 9.268], [4.936, 2.666, 14.284], [0.189, 0.71, 8.478], [9.818, 6.382, 7.488], [6.812, 9.897, 12.449], [0.458, 9.828, 7.644], [9.933, 0.17, 5.353], [6.622, 1.206, 10.008], [9.016, 1.282, 6.069], [9.526, 4.446, 19.712], [6.062, 6.858, 5.846], [10.263, 0.433, 10.009], [9.345, 1.273, 7.69], [4.539, 5.926, 7.911], [3.676, 7.704, 9.761], [2.402, 7.455, 7.381], [8.157, 7.716, 11.641], [9.585, 5.311, 5.178], [0.566, 0.605, 11.408], [0.758, 6.664, 10.056], [4.741, 8.423, 7.432], [5.776, 1.635, 15.21], [8.076, 6.731, 12.958], [5.104, 2.772, 8.534], [6.851, 8.684, 11.419], [5.697, 9.625, 5.355], [1.774, 3.389, 7.888], [0.381, 4.526, 11.553], [5.662, 4.224, 6.42], [3.682, 1.658, 13.867], [3.788, 7.325, 8.188], [6.766, 9.11, 9.846], [4.162, 4.367, 23.283], [7.662, 9.62, 23.301], [5.912, 1.703, 22.186], [7.662, 0.588, 21.909], [2.418, 7.098, 20.057], [5.818, 7.523, 19.912], [5.914, 8.325, 23.67], [4.163, 3.114, 21.698], [7.666, 8.369, 21.716], [7.168, 5.435, 12.636], [4.004, 8.034, 14.89], [5.91, 5.514, 23.716], [5.909, 0.269, 23.722], [7.35, 10.2, 18.651], [5.902, 2.082, 19.96], [2.361, 5.886, 18.254], [3.987, 8.582, 19.602], [6.031, 6.011, 18.437], [8.974, 9.33, 16.032], [4.162, 0.587, 21.901], [9.381, 5.919, 18.276], [0.629, 3.222, 19.514], [4.162, 9.621, 23.298], [0.662, 0.588, 21.902], [0.662, 4.369, 23.288], [7.699, 3.27, 19.54], [4.164, 8.367, 21.714], [7.902, 8.731, 19.65], [7.661, 4.367, 23.286], [0.612, 4.783, 17.693], [2.412, 0.271, 23.719], [7.812, 2.294, 17.799], [9.726, 9.614, 19.292], [9.454, 1.954, 20.006], [2.414, 6.957, 22.195], [9.409, 3.075, 23.662], [5.965, 6.439, 16.428], [5.925, 4.593, 19.912], [4.246, 3.446, 19.581], [7.484, 7.946, 16.096], [9.415, 8.328, 23.672], [0.671, 8.356, 19.645], [9.014, 6.339, 16.308], [4.245, 3.999, 14.92], [7.663, 5.843, 21.903], [9.411, 1.706, 22.19], [4.235, 5.066, 18.089], [9.414, 6.958, 22.196], [2.414, 5.516, 23.716], [7.718, 7.443, 18.154], [2.138, 9.676, 19.548], [9.462, 7.136, 20.043], [2.44, 1.932, 20.104], [2.413, 3.076, 23.654], [0.658, 3.115, 21.704], [9.413, 0.27, 23.723], [2.412, 1.704, 22.184], [7.662, 3.115, 21.701], [2.332, 4.41, 19.666], [9.412, 5.516, 23.716], [0.664, 5.84, 21.902], [0.787, 7.371, 17.897], [0.662, 8.366, 21.714], [2.682, 0.797, 18.435], [0.662, 9.622, 23.297], [5.913, 6.958, 22.194], [5.911, 3.073, 23.655], [2.575, 8.385, 16.119], [7.648, 4.881, 18.174], [0.985, 1.926, 17.884], [4.164, 5.84, 21.898], [2.412, 8.328, 23.668], [9.633, 6.44, 13.296], [0.122, 0.87, 15.316], [5.242, 10.019, 14.084], [0.312, 1.971, 12.192], [1.91, 2.172, 15.344], [1.003, 8.231, 14.827], [3.595, 7.709, 17.853], [9.404, 0.692, 17.589], [0.747, 7.61, 12.006], [0.335, 5.824, 15.238], [5.907, 0.987, 17.45], [0.386, 3.727, 14.078], [2.531, 6.144, 16.116], [4.454, 10.286, 18.848], [2.625, 10.387, 16.518], [3.916, 2.312, 17.884], [4.405, 5.974, 15.36], [5.554, 7.687, 11.67], [7.369, 7.562, 14.144], [10.15, 9.728, 14.521]]}, "notes_on_the_results": {"known_limit": "Where our DFT code holds a lanthanide's 4f shell in the core, it uses pslibrary's PAW files with an added f projector. That projector was set by agreement with VASP, so a repeat in VASP isn't wholly independent. "}, "run_times": ["melt and quench of 2 cells with the learned potential PET-MAD, 64 runs (164 atoms): 2,229 to 6,141 s each on 4 vCPUs (AMD EPYC, Intel Xeon).", "r²SCAN relaxation in our DFT code, 128 runs (164 atoms): 141 to 1,591 s each on 16 vCPUs (AMD EPYC, Intel Xeon).", "HSE06 single point in our DFT code, 4 runs (164 atoms): 401 to 1,098 s each on 16 vCPUs (AMD EPYC, Intel Xeon)."]}